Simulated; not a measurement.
{"formula": "CeCuBr6", "space_group": "C2/m", "property": "band gap", "method": {"name": "HSE06, without phonons or spin–orbit coupling", "program": "dft", "known_error": "In our tests on 44 magnetic insulators of 3d metals, HSE06 missed the measured gap, mostly an edge of absorption, by 0.7 eV on average, and was usually too wide."}, "notes": ["Whether the gap is direct is judged in the zone of the magnetic cell, which is twice as large as the crystal's primitive cell and folds its bands.", "The remaining notes are on the crystal's structure and ground state.", "r²SCAN leaves the 4f electron of trivalent Ce at the Fermi level, which can make an insulator a metal. A partly filled 4f shell has several states in r²SCAN, and a calculation can end in one that is up to 0.1 eV per atom above the lowest. r²SCAN binds monovalent Cu in halides too weakly against divalent Cu and the metal, by 0.3 to 0.5 eV for each Cu atom in our tests against measurement. So it makes the real CuCl, CuBr and CuI unstable, and halides with less Cu too stable.", "r²SCAN+rVV10 can choose the wrong magnetic order, or give one to a crystal that really has none."], "caution": "The crystal's structure or ground state is in some doubt; see the notes after the results.", "values": {"band_gap_eV": 1.86, "gap_type": "indirect", "least_direct_gap_eV": 1.95, "sizes_of_the_largest_moments_within_atomic_spheres_μB": {"Cu": 0.56}}, "structure": {"cell": {"a": 6.784, "b": 11.154, "c": 6.672, "beta": 94.42}, "sites": [["Ce", "2a", 0, 0, 0], ["Cu", "2c", 0, 0, 0.5], ["Br", "4i", 0.3362, 0, 0.2504], ["Br", "8j", 0.1501, 0.159, 0.7206]], "relaxed_in": "r²SCAN+rVV10", "starting_structure": "a calculated one from the Alexandria database"}, "ground_state": {"method": "r²SCAN+rVV10", "program": "dft", "energy_above_hull_meV_per_atom": 65, "band_gap_eV": 0.7, "magnetic_order": "antiferromagnetic"}, "notes_on_the_results": {"notes": ["The remaining notes are on the crystal's structure and ground state.", "Its Ce comes out tetravalent, with no moment, which is doubtful in a compound without N, O, F or Cl: in our tests Ce was trivalent in all 30 such compounds that had a gap and a measured structure, though most of their formulas ask for that. So the real crystal, if it exists, may have moments on Ce, and then a narrower gap or none, whatever the method's usual error."]}, "run_times": {"this_property": ["HSE06 single point with band energies (16 atoms, 18 k-points, bands at 7 k-points, spin-polarised): 4.7 min on 32 vCPUs (AMD EPYC)."]}}